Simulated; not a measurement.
{"material": "ZrRu on AlN(10-10)", "family": "contacts to nitride semiconductors", "design": {"semiconductor": "AlN", "face": "(10-10)", "contact": "ZrRu"}, "name": "ZrRu on AlN(10-10)", "semiconductor": "AlN", "semiconductor_face": "(10-10)", "contact": "ZrRu", "contact_structure": "relaxed from COD 1539013", "contact_space_group": "Pm-3m", "spin": "none, so any magnetic order is left out", "terminating_element": null, "segregated_element": null, "method": "Periodic cells of alternating semiconductor and contact, each with two interfaces and its own orientation of the contact, which takes the strain. The learned potential PET-MAD chose each cell's endings and arrangement. Our DFT code then relaxed all but the semiconductor's middle in r²SCAN (PAW, 480 eV). A barrier joins r²SCAN's Fermi level to the bulk's HSE06 band edges through the electrostatic potential in that middle, with spin–orbit coupling in the valence edge. It and the interface energy are means of the cell's two interfaces. The interface energy is against the bulk semiconductor and the strained contact, whose strain energy is the learned potential's, at the chemical potentials given, which are in the middle of any range that is left free, and against the pure element for any added atoms. That with no reservoir has each cell at the potentials that favour it least, of those that the two crystals allow. A relaxation has settled once its forces are under 0.12 eV/Å and the next step promises under 0.03 eV, or once they are under 0.35 eV/Å and two steps have gained under 0.03 eV.", "check_against_measurements": {"summary": "This method failed its comparison with measurements on such contacts. Against published electron barriers of 13 contacts on GaN and AlN, it was 1.16 eV off (root mean square), though studies of n-type and p-type layers differ by more than that among themselves. Within one study, the difference between two contacts was 1.00 eV off, which is worse than the 0.42 eV of predicting none. AlGaN₂, BN, most compounds and interface energies are unchecked. That comparison came before the search was made to favour stoichiometric faces, and a rerun of most of its cases was still worse than predicting none. The calculated gaps of GaN and AlN are 3.15 and 5.61 eV, against a measured 3.43 (Liu et al., MRS Proceedings) and 6.02 (Physical Review B 82, 075208, 2010). So these values are this method's, and aren't known to be a real contact's.", "properties": {}}, "notes": ["with one cell, the barrier is that of the arrangement found, and another search could give a different one", "every interface is clean and at 0 K; the search lets the outer 3 to 4 Å of each crystal mix, which for a reactive metal can take up most or all of the contact, as that may be only 11 Å thick", "the search is short and can miss the lowest arrangement, and the barriers have no image lowering or band bending", "the k-mesh is shifted to leave out the zone's centre, so states at a band's very edge aren't sampled; a negative barrier means that the Fermi level lies in the band, and its size is rough", "VASP supplied the band edges' small steps from the k-mesh to the true extrema, and the spin–orbit shift", "in choosing the cells, any more or less N than a stoichiometric face has was priced at whichever end of the semiconductor's range of chemical potentials favours it least"], "electron_barrier_eV": 2.16, "hole_barrier_eV": 3.44, "hse06_band_gap_eV": 5.61, "interface_energy_J_per_m2": 2.34, "interface_energy_with_no_reservoir_J_per_m2": 2.91, "values_are": "means over the cells", "cells_without_a_result": 0, "barrier_standard_error_eV": 0.27, "barrier_standard_error_is": "from the 0.27 eV by which such a contact's cells usually scatter", "chemical_potentials_against_the_elements_eV": {"Al": -1.63, "N": -1.63, "Zr": -0.73, "Ru": -0.73}, "cells": [{"contact_face": "(100)", "contact_strains_percent": [1.7, -4.7], "area_angstrom2": 61.8, "formula": "Al80N80Ru24Zr30", "electron_barrier_eV": 2.16, "hole_barrier_eV": 3.44, "interface_energy_J_per_m2": 2.34, "k_mesh": [4, 4, 1], "largest_force_eV_per_angstrom": 0.056, "relaxation_settled": true, "thickest_mixed_layer_angstrom": 0.0, "contact_atoms": 54, "contact_atoms_over_3.6_angstrom_from_the_semiconductors": 32, "structure_from_the_learned_potential": {"lattice_angstrom": [[6.212, 0.0, 0.0], [0.0, 9.947, 0.0], [-1.562, -2.484, 42.865]], "species": ["Zr", "Zr", "Zr", "Zr", "Zr", "Zr", "Ru", "Ru", "Ru", "Ru", "Ru", "Ru", "Zr", "Zr", "Zr", "Zr", "Zr", "Zr", "N", "N", "Al", "N", "Al", "N", "Al", "Al", "Al", "N", "N", "Al", "Al", "N", "Al", "N", "N", "N", "Al", "Al", "N", "N", "Al", "Al", "Al", "Al", "N", "N", "N", "Al", "Al", "N", "N", "N", "N", "N", "Al", "Al", "Al", "Al", "Al", "N", "Al", "N", "Al", "N", "Al", "N", "Al", "N", "Al", "N", "Al", "N", "Al", "N", "Al", "N", "Al", "N", "Al", "N", "Al", "N", "Al", "N", "Al", "N", "Al", "N", "Al", "N", "Al", "N", "Al", "N", "Al", "N", "Al", "N", "Al", "N", "Al", "N", "Al", "N", "Al", "N", "Al", "N", "Al", "N", "Al", "N", "Al", "N", "Al", "N", "Al", "N", "Al", "N", "Al", "N", "Al", "N", "Al", "N", "Al", "N", "Al", "N", "Al", "N", "Al", "N", "Al", "N", "Al", "N", "Al", "Al", "Al", "Al", "N", "N", "N", "N", "Al", "Al", "N", "N", "N", "N", "Al", "Al", "Al", "Al", "N", "N", "Al", "Al", "N", "N", "N", "Al", "N", "Al", "Al", "N", "N", "Al", "Al", "Al", "N", "N", "Al", "Al", "N", "N", "Zr", "Zr", "Zr", "Zr", "Zr", "Zr", "Ru", "Ru", "Ru", "Ru", "Ru", "Ru", "Zr", "Zr", "Zr", "Zr", "Zr", "Zr", "Ru", "Ru", "Ru", "Ru", "Ru", "Ru", "Zr", "Zr", "Zr", "Zr", "Zr", "Zr", "Ru", "Ru", "Ru", "Ru", "Ru", "Ru"], "cartesian_positions_angstrom": [[4.669, 8.292, -18.22], [1.557, 8.293, -18.219], [1.558, 1.716, -18.1], [4.667, 1.714, -18.098], [1.557, 4.964, -18.038], [4.667, 4.963, -18.036], [3.109, 9.98, -16.691], [6.216, 9.955, -16.614], [6.214, 6.596, -16.494], [3.108, 6.647, -16.48], [3.107, 3.354, -16.357], [6.213, 3.317, -16.305], [4.635, 8.355, -15.003], [1.581, 8.363, -15.0], [1.552, 1.515, -14.691], [4.669, 1.507, -14.684], [1.54, 5.034, -14.58], [4.674, 5.031, -14.578], [3.108, 9.892, -14.481], [0.001, 1.056, -13.176], [6.214, 7.101, -12.961], [-0.0, 5.161, -12.957], [3.109, 7.063, -12.958], [3.105, 5.157, -12.952], [3.106, 3.203, -12.956], [0.006, 3.075, -12.922], [-0.001, 0.098, -11.485], [-0.001, 8.066, -11.31], [3.106, 7.993, -11.267], [3.104, 9.837, -11.084], [-0.002, 4.955, -11.083], [3.104, 3.107, -11.071], [3.104, 4.973, -11.06], [-0.001, 3.1, -11.058], [1.537, 0.567, -10.425], [4.671, 0.568, -10.425], [1.522, 7.481, -10.326], [4.69, 7.482, -10.326], [4.665, 5.604, -10.269], [1.543, 5.604, -10.269], [4.652, 2.471, -10.276], [1.556, 2.471, -10.276], [1.535, 9.951, -8.534], [4.675, 9.951, -8.534], [1.549, 8.068, -8.551], [4.661, 8.069, -8.551], [4.656, 3.068, -8.497], [1.55, 4.973, -8.469], [4.66, 4.973, -8.469], [1.554, 3.068, -8.497], [3.105, 0.588, -7.668], [6.211, 0.599, -7.649], [3.105, 5.575, -7.615], [-0.001, 5.575, -7.609], [3.105, 7.473, -7.628], [6.211, 7.472, -7.62], [3.105, 2.49, -7.602], [6.211, 2.498, -7.6], [3.106, 0.012, -5.83], [3.106, 8.064, -5.848], [3.106, 4.985, -5.81], [3.106, 3.084, -5.829], [6.212, 0.013, -5.822], [6.212, 8.065, -5.844], [6.212, 4.985, -5.807], [6.212, 3.086, -5.828], [1.553, 7.475, -4.931], [1.553, 5.576, -4.931], [1.553, 2.501, -4.931], [1.553, 0.602, -4.931], [4.659, 7.475, -4.931], [4.659, 5.576, -4.931], [4.659, 2.501, -4.931], [4.659, 0.602, -4.931], [4.659, 0.014, -3.138], [4.659, 8.062, -3.138], [4.659, 4.988, -3.138], [4.659, 3.089, -3.138], [1.553, 0.014, -3.138], [1.553, 8.062, -3.138], [1.553, 4.988, -3.138], [1.553, 3.089, -3.138], [3.106, 7.475, -2.242], [3.106, 5.576, -2.242], [3.106, 2.501, -2.242], [3.106, 0.602, -2.242], [6.212, 7.475, -2.242], [6.212, 5.576, -2.242], [6.212, 2.501, -2.242], [6.212, 0.602, -2.242], [6.212, 0.014, -0.448], [6.212, 8.062, -0.448], [6.212, 4.988, -0.448], [6.212, 3.089, -0.448], [3.106, 0.014, -0.448], [3.106, 8.062, -0.448], [3.106, 4.988, -0.448], [3.106, 3.089, -0.448], [4.659, 7.475, 0.448], [4.659, 5.576, 0.448], [4.659, 2.501, 0.448], [4.659, 0.602, 0.448], [1.553, 7.475, 0.448], [1.553, 5.576, 0.448], [1.553, 2.501, 0.448], [1.553, 0.602, 0.448], [1.553, 0.014, 2.242], [1.553, 8.062, 2.242], [1.553, 4.988, 2.242], [1.553, 3.089, 2.242], [4.659, 0.014, 2.242], [4.659, 8.062, 2.242], [4.659, 4.988, 2.242], [4.659, 3.089, 2.242], [6.212, 7.475, 3.138], [6.212, 5.576, 3.138], [6.212, 2.501, 3.138], [6.212, 0.602, 3.138], [3.106, 7.475, 3.138], [3.106, 5.576, 3.138], [3.106, 2.501, 3.138], [3.106, 0.602, 3.138], [3.106, 0.014, 4.931], [3.106, 8.062, 4.931], [3.106, 4.988, 4.931], [3.106, 3.089, 4.931], [6.212, 0.014, 4.931], [6.212, 8.062, 4.931], [6.212, 4.988, 4.931], [6.212, 3.089, 4.931], [1.553, 7.473, 5.83], [1.553, 5.578, 5.847], [1.553, 2.499, 5.811], [1.553, 0.598, 5.829], [4.659, 7.474, 5.822], [4.658, 5.579, 5.844], [4.659, 2.499, 5.807], [4.659, 0.6, 5.828], [4.66, 9.959, 7.6], [1.554, 9.952, 7.602], [4.66, 4.986, 7.62], [1.554, 4.988, 7.627], [4.66, 3.089, 7.609], [1.554, 3.09, 7.615], [4.66, 8.061, 7.649], [1.554, 8.051, 7.668], [6.211, 2.488, 8.469], [3.109, 2.488, 8.469], [0.002, 0.583, 8.497], [3.105, 0.583, 8.497], [6.209, 5.584, 8.549], [3.11, 5.584, 8.549], [6.196, 7.466, 8.535], [3.124, 7.466, 8.534], [0.006, 9.934, 10.275], [3.103, 9.933, 10.276], [6.206, 3.119, 10.269], [3.116, 3.119, 10.269], [6.182, 4.997, 10.325], [3.138, 4.997, 10.324], [3.122, 8.03, 10.424], [6.2, 8.03, 10.424], [4.66, 0.616, 11.058], [1.555, 2.489, 11.06], [1.554, 0.622, 11.071], [4.661, 2.472, 11.083], [1.555, 7.353, 11.084], [1.554, 5.51, 11.265], [4.66, 5.582, 11.308], [4.661, 7.56, 11.485], [4.667, 0.59, 12.923], [1.556, 0.716, 12.956], [1.556, 2.671, 12.954], [4.661, 2.677, 12.958], [1.556, 4.584, 12.961], [4.662, 4.624, 12.963], [4.662, 8.52, 13.176], [1.555, 7.402, 14.493], [3.121, 2.548, 14.576], [6.2, 2.548, 14.577], [6.209, 8.971, 14.69], [3.116, 8.971, 14.688], [3.082, 5.868, 15.01], [0.027, 5.869, 15.01], [4.657, 0.829, 16.31], [1.552, 0.87, 16.365], [1.553, 4.156, 16.49], [4.658, 4.106, 16.503], [4.66, 7.47, 16.624], [1.554, 7.497, 16.7], [3.109, 2.476, 18.041], [6.21, 2.476, 18.043], [6.212, 9.176, 18.102], [3.11, 9.176, 18.104], [3.11, 5.805, 18.227], [6.21, 5.805, 18.227], [1.552, 7.498, 19.817], [1.551, 4.132, 19.793], [1.552, 0.856, 19.776], [4.658, 7.497, 19.819], [4.657, 4.132, 19.801], [4.658, 0.859, 19.769], [-0.0, 5.822, 21.436], [0.0, 2.501, 21.435], [0.001, 9.146, 21.434], [3.106, 5.821, 21.435], [3.107, 2.501, 21.435], [3.107, 9.146, 21.435], [1.551, 7.5, 23.055], [1.55, 4.133, 23.08], [1.551, 0.857, 23.096], [4.657, 7.499, 23.053], [4.656, 4.133, 23.073], [4.656, 0.86, 23.103]]}, "structure_relaxed_in_r2scan": {"lattice_angstrom": [[6.212, 0.0, 0.0], [0.0, 9.947, 0.0], [-1.554, -2.484, 42.875]], "species": ["Zr", "Zr", "Zr", "Zr", "Zr", "Zr", "Ru", "Ru", "Ru", "Ru", "Ru", "Ru", "Zr", "Zr", "Zr", "Zr", "Zr", "Zr", "N", "N", "Al", "N", "Al", "N", "Al", "Al", "Al", "N", "N", "Al", "Al", "N", "Al", "N", "N", "N", "Al", "Al", "N", "N", "Al", "Al", "Al", "Al", "N", "N", "N", "Al", "Al", "N", "N", "N", "N", "N", "Al", "Al", "Al", "Al", "Al", "N", "Al", "N", "Al", "N", "Al", "N", "Al", "N", "Al", "N", "Al", "N", "Al", "N", "Al", "N", "Al", "N", "Al", "N", "Al", "N", "Al", "N", "Al", "N", "Al", "N", "Al", "N", "Al", "N", "Al", "N", "Al", "N", "Al", "N", "Al", "N", "Al", "N", "Al", "N", "Al", "N", "Al", "N", "Al", "N", "Al", "N", "Al", "N", "Al", "N", "Al", "N", "Al", "N", "Al", "N", "Al", "N", "Al", "N", "Al", "N", "Al", "N", "Al", "N", "Al", "N", "Al", "N", "Al", "N", "Al", "Al", "Al", "Al", "N", "N", "N", "N", "Al", "Al", "N", "N", "N", "N", "Al", "Al", "Al", "Al", "N", "N", "Al", "Al", "N", "N", "N", "Al", "N", "Al", "Al", "N", "N", "Al", "Al", "Al", "N", "N", "Al", "Al", "N", "N", "Zr", "Zr", "Zr", "Zr", "Zr", "Zr", "Ru", "Ru", "Ru", "Ru", "Ru", "Ru", "Zr", "Zr", "Zr", "Zr", "Zr", "Zr", "Ru", "Ru", "Ru", "Ru", "Ru", "Ru", "Zr", "Zr", "Zr", "Zr", "Zr", "Zr", "Ru", "Ru", "Ru", "Ru", "Ru", "Ru"], "cartesian_positions_angstrom": [[4.666, 8.276, -18.24], [1.548, 8.276, -18.239], [1.551, 1.704, -18.104], [4.664, 1.704, -18.104], [1.552, 4.957, -18.044], [4.663, 4.957, -18.044], [3.107, 9.963, -16.751], [6.213, 9.924, -16.643], [6.213, 6.611, -16.526], [3.107, 6.672, -16.544], [3.107, 3.341, -16.394], [6.213, 3.316, -16.377], [4.644, 8.359, -15.054], [1.568, 8.36, -15.052], [1.553, 1.515, -14.71], [4.662, 1.513, -14.709], [1.541, 5.006, -14.614], [4.672, 5.005, -14.615], [3.107, 9.871, -14.593], [0.001, 1.061, -13.151], [6.212, 7.13, -12.997], [0.0, 5.193, -12.958], [3.107, 7.079, -12.99], [3.106, 5.162, -12.958], [3.106, 3.164, -12.957], [0.001, 3.061, -12.914], [0.001, 0.094, -11.492], [0.0, 8.068, -11.296], [3.106, 8.021, -11.268], [3.106, 9.881, -11.15], [0.0, 4.982, -11.102], [3.106, 3.123, -11.053], [3.106, 4.978, -11.08], [0.001, 3.13, -11.041], [1.542, 0.574, -10.402], [4.671, 0.574, -10.402], [1.527, 7.502, -10.34], [4.686, 7.502, -10.34], [4.663, 5.622, -10.265], [1.55, 5.622, -10.265], [4.657, 2.481, -10.286], [1.556, 2.481, -10.286], [1.539, 9.961, -8.556], [4.673, 9.961, -8.556], [1.55, 8.075, -8.539], [4.662, 8.075, -8.539], [4.659, 3.079, -8.485], [1.553, 4.983, -8.491], [4.66, 4.983, -8.491], [1.554, 3.079, -8.485], [3.106, 0.595, -7.658], [6.212, 0.603, -7.644], [3.106, 5.582, -7.608], [0.0, 5.58, -7.606], [3.106, 7.482, -7.637], [6.212, 7.479, -7.631], [3.106, 2.496, -7.61], [6.212, 2.502, -7.608], [3.106, 0.014, -5.844], [3.106, 8.064, -5.837], [3.106, 4.987, -5.822], [3.106, 3.087, -5.819], [6.212, 0.014, -5.837], [6.212, 8.065, -5.834], [6.212, 4.987, -5.82], [6.212, 3.088, -5.818], [1.553, 7.475, -4.931], [1.553, 5.576, -4.931], [1.553, 2.501, -4.931], [1.553, 0.602, -4.931], [4.659, 7.475, -4.931], [4.659, 5.576, -4.931], [4.659, 2.501, -4.931], [4.659, 0.602, -4.931], [4.659, 0.014, -3.138], [4.659, 8.062, -3.138], [4.659, 4.988, -3.138], [4.659, 3.089, -3.138], [1.553, 0.014, -3.138], [1.553, 8.062, -3.138], [1.553, 4.988, -3.138], [1.553, 3.089, -3.138], [3.106, 7.475, -2.242], [3.106, 5.576, -2.242], [3.106, 2.501, -2.242], [3.106, 0.602, -2.242], [6.212, 7.475, -2.242], [6.212, 5.576, -2.242], [6.212, 2.501, -2.242], [6.212, 0.602, -2.242], [6.212, 0.014, -0.448], [6.212, 8.062, -0.448], [6.212, 4.988, -0.448], [6.212, 3.089, -0.448], [3.106, 0.014, -0.448], [3.106, 8.062, -0.448], [3.106, 4.988, -0.448], [3.106, 3.089, -0.448], [4.659, 7.475, 0.448], [4.659, 5.576, 0.448], [4.659, 2.501, 0.448], [4.659, 0.602, 0.448], [1.553, 7.475, 0.448], [1.553, 5.576, 0.448], [1.553, 2.501, 0.448], [1.553, 0.602, 0.448], [1.553, 0.014, 2.242], [1.553, 8.062, 2.242], [1.553, 4.988, 2.242], [1.553, 3.089, 2.242], [4.659, 0.014, 2.242], [4.659, 8.062, 2.242], [4.659, 4.988, 2.242], [4.659, 3.089, 2.242], [6.212, 7.475, 3.138], [6.212, 5.576, 3.138], [6.212, 2.501, 3.138], [6.212, 0.602, 3.138], [3.106, 7.475, 3.138], [3.106, 5.576, 3.138], [3.106, 2.501, 3.138], [3.106, 0.602, 3.138], [3.106, 0.014, 4.931], [3.106, 8.062, 4.931], [3.106, 4.988, 4.931], [3.106, 3.089, 4.931], [6.212, 0.014, 4.931], [6.212, 8.062, 4.931], [6.212, 4.988, 4.931], [6.212, 3.089, 4.931], [1.553, 7.474, 5.843], [1.553, 5.577, 5.837], [1.553, 2.5, 5.822], [1.553, 0.6, 5.82], [4.659, 7.475, 5.836], [4.659, 5.578, 5.835], [4.659, 2.5, 5.82], [4.659, 0.602, 5.818], [4.659, 9.963, 7.608], [1.553, 9.957, 7.61], [4.659, 4.992, 7.631], [1.553, 4.995, 7.637], [4.659, 3.094, 7.606], [1.553, 3.095, 7.608], [4.659, 8.064, 7.643], [1.553, 8.055, 7.658], [6.211, 2.497, 8.491], [3.107, 2.497, 8.491], [0.001, 0.592, 8.485], [3.105, 0.592, 8.485], [6.209, 5.589, 8.538], [3.109, 5.589, 8.538], [6.198, 7.474, 8.556], [3.12, 7.474, 8.556], [0.003, 9.942, 10.285], [3.104, 9.942, 10.285], [6.208, 3.136, 10.265], [3.11, 3.136, 10.265], [6.186, 5.016, 10.34], [3.132, 5.016, 10.34], [3.118, 8.035, 10.402], [6.201, 8.035, 10.402], [4.659, 0.643, 11.04], [1.553, 2.492, 11.08], [1.553, 0.637, 11.053], [4.659, 2.496, 11.101], [1.553, 7.395, 11.15], [1.553, 5.535, 11.268], [4.659, 5.582, 11.296], [4.659, 7.554, 11.492], [4.66, 0.575, 12.913], [1.554, 0.678, 12.956], [1.553, 2.675, 12.958], [4.659, 2.707, 12.957], [1.553, 4.593, 12.99], [4.659, 4.644, 12.997], [4.66, 8.522, 13.15], [1.554, 7.385, 14.594], [3.119, 2.518, 14.614], [6.2, 2.518, 14.614], [6.211, 8.975, 14.709], [3.109, 8.974, 14.709], [3.091, 5.872, 15.054], [0.016, 5.873, 15.053], [4.659, 0.83, 16.376], [1.553, 0.855, 16.394], [1.553, 4.186, 16.544], [4.659, 4.125, 16.527], [4.659, 7.438, 16.643], [1.553, 7.477, 16.752], [3.109, 2.471, 18.044], [6.21, 2.471, 18.043], [6.208, 9.165, 18.104], [3.11, 9.165, 18.104], [3.112, 5.79, 18.24], [6.206, 5.79, 18.24], [1.553, 7.488, 19.832], [1.553, 4.124, 19.806], [1.553, 0.85, 19.776], [4.659, 7.498, 19.827], [4.659, 4.121, 19.81], [4.659, 0.861, 19.78], [0.002, 5.82, 21.438], [0.001, 2.489, 21.437], [0.002, 9.144, 21.437], [3.104, 5.82, 21.437], [3.105, 2.489, 21.437], [3.104, 9.144, 21.437], [1.553, 7.488, 23.043], [1.553, 4.124, 23.069], [1.553, 0.851, 23.099], [4.659, 7.498, 23.048], [4.659, 4.122, 23.065], [4.659, 0.862, 23.095]]}}], "notes_on_the_results": {"notes": ["the search could add or remove atoms at the chemical potentials given, as if from a reservoir, and the interface energy includes what that gained; had the two crystals been their only source, with pure elements left over, the same cells would give 2.91 J/m², or less if those elements reacted in turn"]}, "run_times": ["structure search with the learned potential PET-MAD (214 atoms): 684 s on 16 vCPUs (AMD EPYC).", "r²SCAN relaxation in our DFT code (214 atoms): 210 s on 16 vCPUs (AMD EPYC).", "r²SCAN single point in our DFT code (214 atoms): 823 s on 16 vCPUs (AMD EPYC)."]}